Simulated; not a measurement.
{"formula": "Mn2Pd9Zn", "space_group": "P4/mmm", "property": "Bader charges", "method": {"name": "r²SCAN, with Bader's analysis of the density", "program": "our DFT code", "known_error": "In our tests on over 100 crystals, our DFT code's and VASP's mean charges of an element differed by 0.01 e in the median, and by about 0.3 e at most, in perchlorates, where our DFT code's match a calculation with all the electrons."}, "notes": ["Sites are numbered by element in the order of the structure's list, and are given only where an element's atoms differ by 0.05 e or more.", "A Bader charge is not an oxidation state: in a salt it's usually smaller, and in an alloy it also counts how the atoms share the space.", "Our own script averages the atoms' charges, and gives any maximum of the density on a bond between two like atoms of a non-metal or metalloid to those atoms.", "Electrons between the atoms, as in an electride, count as an atom's unless the density has a maximum there.", "The remaining notes are on the crystal's structure and ground state.", "r²SCAN can give a metal moments that are too large, or that the real one lacks, and can choose the wrong order."], "structure": {"cell": {"a": 3.89, "c": 11.69}, "sites": [["Mn", "2g", 0, 0, 0.3313], ["Pd", "1c", 0.5, 0.5, 0], ["Pd", "2e", 0, 0.5, 0.5], ["Pd", "2h", 0.5, 0.5, 0.3332], ["Pd", "4i", 0, 0.5, 0.1652], ["Zn", "1a", 0, 0, 0]], "relaxed_in": "r²SCAN", "starting_structure": "a calculated one from the Alexandria database"}, "values": {"mean_charges_e": {"Mn": 0.98, "Pd": -0.28, "Zn": 0.57}, "charges_of_unlike_sites_e": {"Pd1": -0.19, "Pd2": -0.32, "Pd3": -0.32, "Pd4": -0.26}, "mean_basin_volumes_Å3": {"Mn": 10.8, "Pd": 16.0, "Zn": 11.3}}, "ground_state": {"method": "r²SCAN", "program": "our DFT code", "energy_above_hull_meV_per_atom": 19, "magnetic_order": "antiferromagnetic"}, "run_times": {"this_property": ["Our DFT code, r²SCAN single point with Bader charges (24 atoms, 324 k-points, spin-polarised): 69 s on 16 vCPUs (AMD EPYC)."]}}